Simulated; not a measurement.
{"formula": "BaFeN2", "space_group": "Cmce", "property": "band gap", "method": {"name": "HSE06, without phonons or spin–orbit coupling", "program": "dft", "known_error": "In our tests on 44 magnetic insulators of 3d metals, HSE06 missed the measured gap, mostly an edge of absorption, by 0.7 eV on average, and was usually too wide."}, "notes": ["HSE06's band edges were sought on its k-mesh, at points where the ground state's bands lie at or near their edges, and where its own levels pointed to a narrower gap. So a place that symmetry doesn't fix is usually taken from those bands, and is only rough.", "HSE06 can open a false gap in a magnetic chalcogenide, pnictide or intermetallic compound of V, Cr, Fe, Co or Ni that is really a metal, or make a real gap far too wide: in one of our tests three times the measured one.", "Coordinates of k are in the reciprocal axes of the conventional cell.", "The remaining notes are on the crystal's structure and ground state.", "r²SCAN can choose the wrong magnetic order, or give one to a crystal that really has none."], "caution": "The crystal's structure or ground state is in some doubt; see the notes after the results.", "values": {"band_gap_eV": 1.45, "gap_type": "indirect", "valence_top_at": "near k = (0.57, 0, 0)", "conduction_bottom_at": "zone-boundary point k = (0, 1, 0)", "least_direct_gap_eV": 1.76, "least_direct_gap_at": "near k = (0.57, 0, 0.5)"}, "structure": {"cell": {"a": 5.784, "b": 11.34, "c": 7.709}, "sites": [["Ba", "8f", 0, 0.1609, 0.0619], ["Fe", "8f", 0, 0.0508, 0.6353], ["N", "8e", 0.25, 0.4002, 0.25], ["N", "8f", 0, 0.1092, 0.4111]], "relaxed_in": "r²SCAN", "starting_structure": "a calculated one, made by putting other elements into a structure from the Materials Project or the Crystallography Open Database and relaxing it with the learned potential PET-OMat"}, "ground_state": {"method": "r²SCAN", "program": "dft", "energy_above_hull_meV_per_atom": 0, "band_gap_eV": 0.49, "magnetic_order": "antiferromagnetic"}, "notes_on_the_results": {"notes": ["The remaining notes are on the crystal's structure and ground state.", "Learned potentials relaxed some other structures of this formula and put them higher, and DFT didn't calculate them, so one may still be lower.", "In its magnetic order, a distortion shifts atoms by up to 0.06 Å, which is averaged out in the structure that is given."]}, "run_times": {"this_property": ["HSE06 single point with band energies (16 atoms, 36 k-points, bands at 9 k-points, spin-polarised): 97 s on 16 vCPUs (AMD EPYC)."]}}